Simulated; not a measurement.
{"formula": "Rb2CeCu3Te5", "space_group": "C2/m", "property": "Bader charges", "method": {"name": "r²SCAN+rVV10, with Bader's analysis of the density", "program": "our DFT code", "known_error": "In our tests on over 100 crystals, our DFT code's and VASP's mean charges of an element differed by 0.01 e in the median, and by about 0.3 e at most, in perchlorates, where our DFT code's match a calculation with all the electrons."}, "notes": ["Sites are numbered by element in the order of the structure's list, and are given only where an element's atoms differ by 0.05 e or more.", "A Bader charge is not an oxidation state: in a salt it's usually smaller, and in an alloy it also counts how the atoms share the space.", "Our own script averages the atoms' charges, and gives any maximum of the density on a bond between two like atoms of a non-metal or metalloid to those atoms.", "Electrons between the atoms, as in an electride, count as an atom's unless the density has a maximum there.", "The values leave out spin–orbit coupling.", "The remaining notes are on the crystal's structure and ground state.", "r²SCAN leaves the 4f electron of trivalent Ce at the Fermi level, which can make an insulator a metal. A partly filled 4f shell has several states in r²SCAN, and a calculation can end in one that is up to 0.1 eV per atom above the lowest.", "r²SCAN+rVV10 can give a metal moments that are too large, or that the real one lacks, and can choose the wrong order."], "caution": "The crystal's structure or ground state is in some doubt; see the notes after the results.", "values": {"mean_charges_e": {"Rb": 0.78, "Ce": 1.61, "Cu": 0.17, "Te": -0.73}, "charges_of_unlike_sites_e": {"Cu1": 0.24, "Cu2": 0.14, "Te1": -0.72, "Te2": -0.84, "Te3": -0.73, "Te4": -0.69}, "mean_basin_volumes_Å3": {"Rb": 27.9, "Ce": 21.7, "Cu": 15.2, "Te": 41.1}}, "structure": {"cell": {"a": 18.495, "b": 6.159, "c": 12.461, "beta": 112.21}, "sites": [["Rb", "4i", 0.0061, 0, 0.6853], ["Rb", "4i", 0.3274, 0, 0.6762], ["Ce", "4i", 0.2999, 0, 0.1862], ["Cu", "4g", 0, 0.228, 0], ["Cu", "8j", 0.1448, 0.2798, 0.013], ["Te", "4i", 0.118, 0, 0.1481], ["Te", "4i", 0.2186, 0, 0.8975], ["Te", "4i", 0.4625, 0, 0.1431], ["Te", "8j", 0.1378, 0.2624, 0.5707]], "relaxed_in": "r²SCAN+rVV10", "starting_structure": "a calculated one from the Materials Project"}, "ground_state": {"method": "r²SCAN+rVV10", "program": "our DFT code", "energy_above_hull_meV_per_atom": 31, "magnetic_order": "ferromagnetic", "kind_of_order_is_decided_in_this_method": false}, "notes_on_the_results": {"notes": ["The remaining notes are on the crystal's structure and ground state.", "The magnetic order is undecided, since the lowest states are too close to rank with confidence."]}, "run_times": {"this_property": ["Our DFT code, r²SCAN+rVV10 single point with Bader charges (22 atoms, 160 k-points, spin-polarised): 3.3 min on 16 vCPUs (AMD EPYC)."]}}